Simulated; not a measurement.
{"formula": "La4SI5", "space_group": "C2/m", "property": "electric field gradients and quadrupole couplings", "method": {"name": "r²SCAN+rVV10", "program": "dft", "known_error": "In our tests on 74 crystals, 83 quadrupole couplings of various elements lay typically 10% from the measured ones, and within 25% four times in five, though small ones can be far off."}, "notes": ["The gradients are for atoms at rest. Vzz is the tensor's principal value of largest size. A coupling is the size of eQVzz/h, for the isotope's tabulated quadrupole moment Q (Stone, IAEA, INDC(NDS)-0833, 2021). A site's number counts its element's sites in the structure's order.", "Spin–orbit coupling is left out, which can move the gradients at and beside I. In our tests it moved some heavy elements' by next to nothing, and Bi's in Bi₂Se₃ by over half."], "caution": "Some of these results are doubtful; see the notes after them.", "values": {"sites": {"La1": {"Vzz_1e21_V_per_m2": 2.12, "asymmetry": 0.2, "isotope": "139La", "quadrupole_coupling_size_MHz": 10.6, "highest_NQR_line_MHz": 2.25}, "La2": {"Vzz_1e21_V_per_m2": -1.45, "asymmetry": 0.51, "isotope": "139La", "quadrupole_coupling_size_MHz": 7.22, "highest_NQR_line_MHz": 1.5}, "S": {"Vzz_1e21_V_per_m2": 1.5, "asymmetry": 0.48, "isotope": "33S", "quadrupole_coupling_size_MHz": 2.52, "highest_NQR_line_MHz": 1.31}, "I1": {"Vzz_1e21_V_per_m2": -20.2, "asymmetry": 0.54, "Vzz_axis": "at 89° to its shortest bond (to La)", "isotope": "127I", "quadrupole_coupling_size_MHz": 336, "highest_NQR_line_MHz": 96.0}, "I2": {"Vzz_1e21_V_per_m2": 8.15, "asymmetry": 0.35, "Vzz_axis": "towards a neighbouring La", "isotope": "127I", "quadrupole_coupling_size_MHz": 136, "highest_NQR_line_MHz": 39.7}, "I3": {"Vzz_1e21_V_per_m2": 3.56, "asymmetry": 0.15, "Vzz_axis": "at 38° to its shortest bond (to La)", "isotope": "127I", "quadrupole_coupling_size_MHz": 59.2, "highest_NQR_line_MHz": 17.7}}}, "structure": {"cell": {"a": 19.405, "b": 4.234, "c": 9.042, "beta": 104.09}, "sites": [["La", "4i", 0.1478, 0, 0.0721], ["La", "4i", 0.4992, 0, 0.2115], ["S", "2a", 0, 0, 0], ["I", "2c", 0, 0, 0.5], ["I", "4i", 0.3276, 0, 0.1896], ["I", "4i", 0.3314, 0, 0.6493]], "relaxed_in": "r²SCAN+rVV10", "starting_structure": "a calculated one from the Alexandria database"}, "ground_state": {"method": "r²SCAN+rVV10", "program": "dft", "energy_above_hull_meV_per_atom": 0, "magnetic_order": "none"}, "notes_on_the_results": {"notes": ["By Löwdin's projections, I1's p orbital along the axis of Vzz holds 1.89 electrons, and the two across it 1.71 each on average; I2's p orbital along the axis of Vzz holds 1.69 electrons, and the two across it 1.76 each on average; I3's p orbital along the axis of Vzz holds 1.72 electrons, and the two across it 1.75 each on average. These counts move charge from anions to cations, so they compare only between sites with like neighbours, and to about 0.03 electron. In our tests an imbalance of under 0.2 electron followed the gradient poorly.", "At La1, La2 and S, a coarser mesh of k-points may change the gradient by up to a quarter, or by 0.04 × 10²¹ V/m² where it is small."]}, "run_times": {"this_property": ["r²SCAN+rVV10 single point with electric field gradients, 2 runs (10 atoms): 41 s (525 k-points) and 90 s (1,323 k-points) on 16 vCPUs (Intel Xeon).", "r²SCAN+rVV10 single point (10 atoms, 288 k-points): 33 s on 16 vCPUs (Intel Xeon).", "Together these used 44 vCPU-minutes."]}}